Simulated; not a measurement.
{"formula": "Zr3Ga2", "space_group": "P4/mbm", "property": "a calculation that gave no result", "of": {"calculation": "magnetocrystalline anisotropy", "settings": {"functional": "r2SCAN", "self-consistent": false}}, "method": {"name": "magnetocrystalline anisotropy, for the crystal as relaxed in r²SCAN", "program": "dft"}, "notes": ["The remaining notes are on the crystal's structure and ground state.", "r²SCAN can give a metal moments that are too large, or that the real one lacks, and can choose the wrong order."], "structure": {"cell": {"a": 7.326, "c": 3.725}, "sites": [["Zr", "2a", 0, 0, 0], ["Zr", "4h", 0.1768, 0.6768, 0.5], ["Ga", "4g", 0.3779, 0.8779, 0]], "relaxed_in": "r²SCAN", "starting_structure": "a measured one from the Crystallography Open Database"}, "ground_state": {"method": "r²SCAN", "program": "dft", "energy_above_hull_meV_per_atom": 0, "magnetic_order": "antiferromagnetic"}, "notes_on_the_results": {"notes": ["The anisotropy is not settled, since the spins' response to spin–orbit coupling could not be solved."]}, "run_times": {"this_calculation": ["r²SCAN single point with force-theorem magnetic anisotropy, stopped by an error (20 atoms, 5×5×5 k-mesh, spin-polarised): 56 s on 16 vCPUs (AMD EPYC)."]}}